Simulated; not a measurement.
{"formula": "BaCaIn2I6", "space_group": "R3", "property": "Bader charges", "method": {"name": "r²SCAN+rVV10, with Bader's analysis of the density", "program": "our DFT code", "known_error": "In our tests on over 100 crystals, our DFT code's and VASP's mean charges of an element differed by 0.01 e in the median, and by about 0.3 e at most, in perchlorates, where our DFT code's match a calculation with all the electrons."}, "notes": ["A Bader charge is not an oxidation state: in a salt it's usually smaller, and in an alloy it also counts how the atoms share the space.", "Our own script averages the atoms' charges, and gives any maximum of the density on a bond between two like atoms of a non-metal or metalloid to those atoms.", "The values leave out spin–orbit coupling.", "The remaining notes are on the crystal's structure and ground state.", "The gap of a halide in r²SCAN+rVV10 is typically 25 to 35% too narrow, by our tests.", "With spin–orbit coupling a gap in r²SCAN+rVV10 is usually too narrow, so it needn't be nearer the real one than the gap without."], "structure": {"cell": {"a": 8.62, "c": 21.469}, "sites": [["Ba", "3a", 0, 0, 0], ["Ca", "3a", 0, 0, 0.4934], ["In", "3a", 0, 0, 0.2883], ["In", "3a", 0, 0, 0.797], ["I", "9b", 0.0023, 0.3825, 0.234], ["I", "9b", 0.0536, 0.6751, 0.068]], "relaxed_in": "r²SCAN+rVV10", "starting_structure": "a calculated one from the Alexandria database"}, "values": {"mean_charges_e": {"Ba": 1.51, "Ca": 1.53, "In": 0.65, "I": -0.72}, "mean_basin_volumes_Å3": {"Ba": 29.7, "Ca": 14.8, "In": 33.8, "I": 55.6}}, "ground_state": {"method": "r²SCAN+rVV10", "program": "our DFT code", "energy_above_hull_meV_per_atom": 87, "magnetic_order": "none"}, "notes_on_the_results": {"notes": ["The basins leave out 3% of the cell, where the density is under 0.001 electrons per bohr³."]}, "run_times": {"this_property": ["Our DFT code, r²SCAN+rVV10 single point with Bader charges (10 atoms, 98 k-points): 52 s on 4 vCPUs (Intel Xeon)."]}}